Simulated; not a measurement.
{"formula": "SrIr2B2", "space_group": "Fddd", "property": "electric field gradients and quadrupole couplings", "method": {"name": "r²SCAN", "program": "dft", "known_error": "These runs use's own PAW data, which differ from the ground state's."}, "notes": ["The gradients are for atoms at rest. Vzz is the tensor's principal value of largest size. A coupling is the size of eQVzz/h, for the isotope's tabulated quadrupole moment Q (Stone, IAEA, INDC(NDS)-0833, 2021).", "Spin–orbit coupling is left out, which can move the gradients at and beside Ir. In our tests it moved some heavy elements' by next to nothing, and Bi's in Bi₂Se₃ by over half."], "caution": "Some of these results are doubtful; see the notes after them.", "values": {"sites": {"Sr": {"Vzz_1e21_V_per_m2": 6.07, "asymmetry": 0.21, "isotope": "87Sr", "quadrupole_coupling_size_MHz": 44.8, "highest_NQR_line_MHz": 7.44}, "Ir": {"Vzz_1e21_V_per_m2": 33.4, "asymmetry": 0.18, "Vzz_axis": "at 68° to its shortest bond (to B)", "isotope": "191Ir", "quadrupole_coupling_size_MHz": 658, "highest_NQR_line_MHz": 331}, "B": {"Vzz_1e21_V_per_m2": 1.15, "asymmetry": 0.94, "isotope": "11B", "quadrupole_coupling_size_MHz": 1.13, "highest_NQR_line_MHz": 0.643}}}, "structure": {"origin_choice": 2, "cell": {"a": 6.064, "b": 9.419, "c": 10.707}, "sites": [["Sr", "8a", 0.125, 0.125, 0.125], ["Ir", "16g", 0.125, 0.125, 0.4941], ["B", "16f", 0.125, 0.4511, 0.125]], "relaxed_in": "r²SCAN", "starting_structure": "a measured one from the Crystallography Open Database"}, "ground_state": {"method": "r²SCAN", "program": "dft", "energy_above_hull_meV_per_atom": 0, "magnetic_order": "none"}, "notes_on_the_results": {"notes": ["By Löwdin's projections in the DFT code, Ir's d orbitals hold 7.85 electrons, and dxy + dx²−y² − (dxz + dyz)/2 − dz² is −0.37, with z along the axis of Vzz. These counts move charge from anions to cations, so they compare only between sites with like neighbours, and to about 0.03 electron. A positive imbalance makes Vzz more positive, but uneven p orbitals, which aren't counted, often outweigh it.", "The gradient at Ir is less sure than the known error says.", "At Sr and B, a coarser mesh of k-points may change the gradient by up to a quarter, or by 0.04 × 10²¹ V/m² where it is small.", "Where the asymmetry is near 1, Vzz's sign and axis say little."]}, "run_times": {"this_property": ["r²SCAN single point with electric field gradients (10 atoms, 2,880 k-points): 94 s on 4 vCPUs (Intel Xeon).", "r²SCAN single point with electric field gradients on a coarser k-mesh as a check (10 atoms, 1,215 k-points): 15 s on 4 vCPUs (AMD EPYC).", "r²SCAN single point (10 atoms, 576 k-points): 32 s on 4 vCPUs (AMD EPYC).", "Together these used 9.4 vCPU-minutes."]}}